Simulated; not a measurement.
{"material": "amorphous Al₇₁Hf₂₉ oxynitride with 6% N", "family": "amorphous high-κ oxides", "design": {"base": "Al", "second": "Hf", "second_percent": 29, "third": null, "third_percent": 0, "fourth": null, "fourth_percent": 0, "nitrogen": 6}, "nominal_atomic_percent": {"Al": 27.34, "Hf": 11.17, "N": 3.69, "O": 57.81}, "method": "One cell of this glass, which learned potentials quenched from the melt and DFT then relaxed. One cell's values scatter about the glass's. Springs kept the hot anions from pairing. So fast a quench leaves more disorder than a real glass has, and the composition may really crystallise or unmix. VASP then calculated the cells in r²SCAN+rVV10 at one k-point, without spin. A cell counts as relaxed if no force is over 0.15 eV/Å. A learned potential proposes how the ions follow a strain or a field, and directions in which it slides are pinned. That can leave one cell's modulus a fifth too high. The moduli are Voigt's averages, an upper bound. Neighbours are counted within 1.32 times the cation's usual distance to its three nearest anions, and their means are over the cations. The mean bond length averages each kind of bond's median. The formation energy is from the elements' crystals and molecules, whose runs had their own cutoff and k-meshes, with no correction. The electrons' responses are plain r²SCAN's. The spectrum is of independent electrons on a finer mesh, with the empty bands raised by HSE06's shift. Tauc's line is fitted where α is 30,000 to 200,000 per cm, and no gap is given where it ends well below the cells' lowest transitions. The index is at 633 nm, from ε∞ in a finite field, with that spectrum's dispersion.", "check_against_measurements": {"summary": "Against measurements on dense films and bulk glasses of oxides and oxynitrides, this method's mean error, and its root-mean-square error in a change, were: density 1% low and 5% (45 cases); Young's modulus 18% low and 21% (29 cases); index 1% high and 3% (34 cases); dielectric constant κ 3% low and 37% (76 cases); Tauc gap 13% low and 23% (31 cases, and 1 with no value). Over amorphous materials of all sorts, they were 1% high and 2% for 50 bond lengths, and 1% high and 13% for 53 coordination numbers. No formation energy or thermal conductivity was compared.", "properties": {"density": {"bar": "met", "least_change_taken_as_resolved": "12%"}, "Young's modulus": {"bar": "missed, with an error in a change of 21% (23% among films), against a bar of 11% and 64% for predicting no change", "least_change_taken_as_resolved": "26%"}, "refractive index": {"bar": "missed, with an error in a change of 4.1% among films, against a bar of 3.5% and 19% for predicting no change", "least_change_taken_as_resolved": "7%"}, "dielectric constant κ": {"bar": "missed, with an error in a change of 37% (45% among films), against a bar of 15% and 90% for predicting no change", "least_change_taken_as_resolved": "57%"}, "Tauc gap": {"bar": "missed, with an error in a change of 23%, against a bar of 9% and 39% for predicting no change", "least_change_taken_as_resolved": "26%"}, "mean bond length": {"bar": "missed, with an error in a change of 2.7% among films, against a bar of 2% and 22% for predicting no change", "least_change_taken_as_resolved": "4%"}, "mean coordination number": {"bar": "missed, with an error in a change of 13% (15% among films), against a bar of 10% and 69% for predicting no change", "least_change_taken_as_resolved": "17%"}}}, "atoms_in_the_cell": {"Al": 27, "Hf": 11, "N": 3, "O": 58}, "density_g_per_cm3": 5.541, "youngs_modulus_gpa": 176.348, "mean_coordination": 5.211, "mean_bond_length_angstrom": 1.933, "formation_energy_ev_per_atom": -3.27, "bulk_modulus_gpa": 145.646, "shear_modulus_gpa": 67.92, "failures": [], "structure_from_the_learned_potential": {"cubic_cell_side_angstrom": 10.328, "positions_angstrom": {"Al": [[1.544, 1.204, 7.603], [9.682, 9.322, 4.925], [9.456, 6.221, 5.045], [9.053, 3.28, 0.413], [7.97, 8.823, 9.928], [5.103, 8.416, 5.726], [2.615, 5.832, 1.303], [10.277, 3.516, 6.252], [8.837, 7.627, 7.708], [4.337, 10.262, 3.175], [7.554, 4.649, 2.316], [1.683, 1.219, 1.904], [6.746, 6.168, 5.67], [3.433, 2.892, 5.677], [0.065, 0.442, 10.07], [4.825, 7.947, 1.129], [6.549, 3.063, 9.619], [2.924, 9.694, 9.807], [3.458, 6.17, 6.177], [4.193, 6.412, 3.407], [1.467, 1.144, 4.605], [7.082, 5.895, 10.158], [1.669, 4.647, 4.012], [8.384, 4.367, 7.785], [5.207, 4.564, 7.517], [7.183, 0.067, 4.856], [4.124, 6.541, 9.269]], "Hf": [[4.529, 3.032, 2.622], [8.211, 0.979, 7.662], [7.571, 7.624, 3.26], [5.726, 0.62, 0.632], [6.805, 2.897, 5.051], [0.97, 5.79, 8.986], [3.357, 3.114, 9.851], [4.981, 0.763, 7.588], [1.542, 8.371, 6.833], [8.831, 0.827, 2.307], [10.061, 5.89, 1.679]], "N": [[8.413, 9.452, 3.506], [2.935, 5.175, 9.844], [6.52, 1.281, 6.3]], "O": [[1.631, 0.03, 0.516], [8.691, 0.026, 5.919], [3.641, 8.117, 9.831], [8.316, 6.07, 6.782], [7.303, 4.217, 0.561], [5.229, 9.243, 7.273], [2.055, 6.423, 7.3], [5.201, 2.78, 0.562], [6.298, 4.525, 6.149], [7.786, 1.578, 3.889], [1.389, 4.977, 2.34], [1.096, 6.751, 0.527], [10.227, 4.512, 7.706], [9.194, 9.722, 0.522], [4.279, 9.621, 1.527], [1.938, 2.421, 8.784], [6.34, 3.838, 3.184], [7.903, 6.341, 1.601], [8.103, 7.118, 9.375], [8.176, 9.28, 8.211], [9.884, 7.808, 5.91], [4.111, 0.672, 9.566], [2.789, 2.51, 1.417], [8.542, 3.145, 6.383], [4.732, 6.279, 7.657], [10.179, 1.874, 0.78], [2.106, 9.819, 8.145], [5.46, 6.504, 0.115], [9.893, 4.8, 10.207], [3.298, 8.107, 5.924], [5.673, 7.411, 2.722], [0.176, 7.592, 8.354], [4.79, 2.649, 4.639], [0.185, 4.771, 5.016], [7.566, 1.626, 1.012], [6.797, 4.81, 8.627], [2.751, 5.898, 4.512], [7.808, 5.742, 4.264], [4.987, 3.078, 8.453], [6.5, 9.04, 0.521], [0.783, 1.996, 6.125], [9.174, 4.004, 2.205], [5.377, 9.707, 4.484], [6.984, 7.954, 5.385], [6.566, 1.103, 9.01], [3.632, 4.35, 6.567], [3.993, 4.929, 2.364], [2.244, 3.01, 4.351], [1.023, 9.826, 5.321], [5.404, 1.183, 2.555], [5.02, 6.557, 5.096], [0.361, 1.184, 3.17], [2.737, 0.61, 3.383], [3.213, 1.383, 6.584], [9.763, 6.973, 3.414], [8.338, 2.878, 8.984], [10.198, 0.793, 8.359], [3.342, 7.256, 2.051]]}}, "structure_relaxed_by_dft": {"cubic_cell_side_angstrom": 10.315, "positions_angstrom": {"Al": [[1.536, 1.199, 7.584], [9.679, 9.313, 4.91], [9.44, 6.213, 5.03], [9.018, 3.256, 0.433], [7.961, 8.801, 9.92], [5.1, 8.399, 5.716], [2.608, 5.818, 1.296], [10.26, 3.515, 6.238], [8.825, 7.613, 7.693], [4.334, 10.245, 3.167], [7.538, 4.651, 2.337], [1.653, 1.239, 1.884], [6.739, 6.147, 5.659], [3.422, 2.889, 5.677], [0.065, 0.438, 10.054], [4.816, 7.94, 1.122], [6.543, 3.06, 9.624], [2.919, 9.688, 9.812], [3.458, 6.168, 6.17], [4.176, 6.413, 3.402], [1.478, 1.14, 4.596], [7.072, 5.883, 10.153], [1.665, 4.648, 3.999], [8.367, 4.361, 7.777], [5.203, 4.557, 7.515], [7.182, 0.079, 4.856], [4.118, 6.542, 9.244]], "Hf": [[4.492, 3.011, 2.642], [8.19, 0.974, 7.653], [7.549, 7.628, 3.257], [5.722, 0.626, 0.63], [6.795, 2.897, 5.036], [0.97, 5.772, 8.973], [3.362, 3.095, 9.834], [4.965, 0.747, 7.584], [1.535, 8.357, 6.831], [8.827, 0.845, 2.315], [10.037, 5.883, 1.666]], "N": [[8.409, 9.449, 3.495], [2.942, 5.165, 9.829], [6.51, 1.276, 6.298]], "O": [[1.622, 0.025, 0.523], [8.69, 0.023, 5.914], [3.646, 8.117, 9.811], [8.307, 6.06, 6.766], [7.292, 4.22, 0.572], [5.238, 9.214, 7.267], [2.076, 6.418, 7.315], [5.196, 2.771, 0.569], [6.295, 4.513, 6.151], [7.791, 1.582, 3.89], [1.375, 4.971, 2.328], [1.086, 6.741, 0.513], [10.21, 4.509, 7.691], [9.174, 9.718, 0.516], [4.267, 9.62, 1.508], [1.942, 2.423, 8.755], [6.315, 3.819, 3.174], [7.883, 6.339, 1.598], [8.102, 7.099, 9.367], [8.164, 9.262, 8.205], [9.874, 7.797, 5.897], [4.093, 0.692, 9.567], [2.776, 2.514, 1.407], [8.529, 3.146, 6.366], [4.742, 6.276, 7.638], [10.193, 1.871, 0.791], [2.106, 9.81, 8.141], [5.453, 6.503, 0.11], [9.872, 4.776, 10.194], [3.299, 8.093, 5.918], [5.645, 7.406, 2.717], [0.178, 7.582, 8.336], [4.784, 2.633, 4.651], [0.187, 4.768, 5.005], [7.584, 1.667, 0.996], [6.784, 4.802, 8.623], [2.736, 5.905, 4.51], [7.789, 5.715, 4.24], [4.99, 3.06, 8.439], [6.505, 9.026, 0.551], [0.797, 2.005, 6.105], [9.155, 3.989, 2.215], [5.382, 9.689, 4.473], [6.986, 7.93, 5.366], [6.555, 1.08, 9.005], [3.631, 4.347, 6.562], [3.979, 4.918, 2.374], [2.262, 3.015, 4.324], [1.033, 9.82, 5.322], [5.415, 1.178, 2.559], [5.018, 6.539, 5.084], [0.36, 1.182, 3.176], [2.744, 0.631, 3.368], [3.209, 1.373, 6.57], [9.732, 6.975, 3.406], [8.318, 2.868, 8.968], [10.185, 0.799, 8.345], [3.324, 7.25, 2.038]]}}, "run_times": ["melt and quench on the learned potential PET-MAD-S 1.6 (with VASP's single points, to correct its pressure), 6 runs (96 to 104 atoms): 6,558 to 10,088 s each on 4 vCPUs (AMD EPYC).", "r²SCAN+rVV10 relaxation in VASP, 6 runs (96 to 104 atoms): 279 to 640 s each on 16 vCPUs (AMD EPYC, Intel Xeon).", "r²SCAN response to a field in VASP, 4 runs (96 to 101 atoms): 527 to 1,428 s each on 16 vCPUs (AMD EPYC, Intel Xeon).", "r²SCAN+rVV10 force constants in VASP, 4 runs (96 to 101 atoms): 457 to 992 s each on 16 vCPUs (AMD EPYC, Intel Xeon).", "r²SCAN+rVV10 elastic constants in VASP, 6 runs (96 to 104 atoms): 709 to 1,191 s each on 16 vCPUs (AMD EPYC).", "HSE06 levels in VASP, 4 runs (96 to 101 atoms): 115 to 229 s each on 16 vCPUs (AMD EPYC, Intel Xeon).", "r²SCAN optical spectrum in VASP, 4 runs (96 to 101 atoms): 406 to 603 s each on 16 vCPUs (AMD EPYC, Intel Xeon)."]}